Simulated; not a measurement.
{"formula": "Ga2O3", "space_group": "C2/m", "property": "point defect", "of": {"defect": "Si on Ga's site", "site": ["Ga", "4i", 0.0905, 0, 0.2948]}, "method": {"name": "r²SCAN supercell at one k-point, searched from several starting structures in PBEsol, corrected for its size, and set against HSE06's band edges, with the energies of the states that are stable or nearly so from a larger supercell of 160 atoms", "program": "VASP 6.6.1, with our DFT code for the band edges and the permittivity, and pydefect 0.10.1 for the correction", "known_error": "Twenty donors' levels were 0.15 eV from measured ones on average, but the seven deeper than 0.1 eV were 0.4 off and the worst 1.4; formation energies were 0.5 eV off for Schottky and Frenkel pairs, nearly all in halides, and a like calculation of neutral oxygen vacancies was 0.8 eV off; those tests had no larger supercell."}, "notes": ["Only the nearest neighbours are listed, so longer bonds may be left out. An element's sites are numbered in the order in which the structure lists them. HSE06 often makes so wide a gap too narrow, by a few tenths of an eV or, in the widest, by over 2 eV, so levels may lie further from one edge or both than is given, and one just inside the true gap may be missed. The edges' error also passes into the formation energies of charged states, and of those with a shallow or localised carrier.", "The remaining notes are on the crystal's structure and ground state.", "The gap in r²SCAN is typically 20 to 30% too narrow, by our tests."], "caution": "Some of these results are doubtful; see the notes after them.", "structure": {"cell": {"a": 12.255, "b": 3.039, "c": 5.808, "beta": 103.81}, "sites": [["Ga", "4i", 0.0905, 0, 0.2948], ["Ga", "4i", 0.3413, 0, 0.1855], ["O", "4i", 0.1642, 0, 0.6092], ["O", "4i", 0.1733, 0, 0.0635], ["O", "4i", 0.4963, 0, 0.7562]], "relaxed_in": "r²SCAN", "starting_structure": "a measured one from the Crystallography Open Database"}, "values": {"host_band_gap_eV": 4.18, "stable_charges": [1, 0], "transition_levels": [{"charges": "+1/0", "above_valence_band_eV": 4.15, "below_conduction_band_eV": 0.03, "kind": "shallow donor"}], "formation_energy_with_fermi_level_at_valence_band_top_eV": {"+1": -3.25, "0": 0.9}, "formation_energy_with_fermi_level_in_mid_gap_eV": -1.16, "growth_for_these_energies": {"favours_the_defect": "most", "chemical_potentials_from_elements_at_0_K_eV": {"Si": -2.35, "Ga": -0.18}, "in_equilibrium_with": ["solid GaO from our own calculations", "solid SiO₂ from the Materials Project"]}}, "measured": ["Measured on Ga2O3 (β, C2/m): defect level below the conduction band 28.5 meV (single crystal, for Si, donor, donor density 1.43e17 cm-3, CZ bulk, temperature-dependent Hall effect).", "Measured on Ga2O3 (β, C2/m): defect level below the conduction band 30 meV (for Si, donor, low donor concentration limit, approximate, temperature-dependent Hall effect).", "Measured on Ga2O3 (β, C2/m): defect level below the conduction band 30 meV, or 0.03 eV (for Si, donor, low donor concentration limit, approximate, temperature-dependent Hall effect).", "Measured on Ga2O3 (β, C2/m): defect level below the conduction band 30 meV (for Si, donor, Ga site, temperature-dependent Hall effect)."], "ground_state": {"method": "r²SCAN", "program": "our DFT code", "energy_above_hull_meV_per_atom": 0, "magnetic_order": "none"}, "notes_on_the_results": {"notes": ["Charges from +1 to −1 were calculated, in a supercell of 80 atoms whose images lie 9.5 Å apart. There, at one mean-value k-point, away from Γ, VASP relaxed 25 defect structures with PBEsol, and then, with r²SCAN, the best at each charge that the defect held. A relaxation stops, often at its first step in the second functional, once it is predicted to gain under 4 meV more in the first or 8 meV in the second, and that gain is counted. One that runs out of steps may have up to 50 meV left. The size correction (after Kumagai and Oba) uses a static permittivity of 10.0 to 12.4 by axis. Each of two sites of Ga had its own search through the charges. The numbers here are for the site Ga1, on which the defect costs least in r²SCAN, to within 0.05 eV, at a charge of +1.", "Aligned by the mean electrostatic potential, HSE06's valence-band top lies 0.85 eV below r²SCAN's, and its conduction-band bottom 0.33 eV above r²SCAN's, whose gap is 3.00 eV with the supercell's settings. Unless it is said below, a deep level stays put while those edges move, so its depth changes by that edge's shift.", "With r²SCAN, VASP also relaxed the states that are stable or nearly so in a larger supercell, of 160 atoms whose images lie 12.2 Å apart, and corrected them likewise. That changed their energies by −0.01 eV at +1. The results include those changes, while the structures and any other state's energy are the first cell's. Counting from the valence-band top, the first cell alone gave (+1/0) shallow, about 0.03 eV from the conduction-band bottom by a hydrogen-like model.", "The level (+1/0) is shallow: no deeper state of its electron was found by a search that began in PBEsol, and a hydrogen-like model with a calculated band mass of 0.26 free-electron masses binds it by roughly 0.03 eV.", "At a charge of +1, it has 4 O at 1.65 Å, where Ga had 4 O at 1.83 to 1.87 Å.", "At a charge of −1 the extra electrons spread widely from each of the search's usual starting structures that settled in PBEsol, whose conduction band lies too low. So four distorted starting structures were relaxed again at a k-point where that band lies 1.18 eV higher. The lowest structure that kept those electrons localised was relaxed in r²SCAN at the usual k-point, and kept them there too.", "The levels on the other site are only for information, and are from r²SCAN's energies in the first supercell, counted from HSE06's valence-band top. On Ga2 it costs 0.86 eV more in mid-gap, and has (+1/0) shallow, about 0.03 eV from the conduction-band bottom by a hydrogen-like model.", "With the Fermi level at the valence-band top, the formation energy is 8.60 eV at a charge of −1. By these runs that charge is never stable, and in a larger cell the defect may not keep it.", "O₂ is taken as no richer than at 1000 K and 1 bar, and all else is at 0 K. With the Fermi level less than 3.25 eV above the valence-band top its energy is below zero, so it would form until it had pushed the Fermi level back."]}, "run_times": {"this_property": ["Our DFT code, r²SCAN single point (10 atoms, 96 k-points): 14 s on 4 vCPUs (Intel Xeon).", "Our DFT code, HSE06 single point with band energies (10 atoms, 72 k-points, bands at 5 k-points): 32 s on 16 vCPUs (Intel Xeon).", "Our DFT code, r²SCAN single point with band energies (10 atoms, 200 k-points, bands at 4 k-points): 5 s on 4 vCPUs (Intel Xeon).", "Our DFT code, r²SCAN DFPT Γ-point phonons, permittivity and Born charges with their ground state (10 atoms, 96 k-points, further k-points of its own for the field's response): 20 s on 16 vCPUs (Intel Xeon).", "pydefect, finite-size charge corrections, 25 runs: 1 to 4 s each on 4 vCPUs (AMD EPYC), summing to 53 s.", "Its runs, timed or not, include those on the perfect crystal, and any on an element, but not those behind its hull of competing phases."]}}